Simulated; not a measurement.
{"formula": "Ba2SnO2Se2", "space_group": "I4/mmm", "property": "electronic permittivity and Born charges", "method": {"name": "HSE06 perturbation theory, with the ions held, on the structure from r²SCAN", "program": "dft", "known_error": "In our tests of HSE06 on 19 crystals without moments, the electronic permittivity was typically 2% from the measured one, and at worst 35% too low."}, "notes": ["The indices and the reflectance, at normal incidence, hold well below the gap and above the vibrations, and the polarisability is by Clausius and Mossotti's relation. A single permittivity is a mean over directions, and the single index and the reflectance follow from the mean electronic permittivity. The principal indices are listed lowest first, and the birefringence is their spread.", "Tensors have x along a and y in the plane of a and b, and a Born tensor is that of the atom at its site's listed position, with a row for each direction of the field.", "The structure's stability wasn't tested in HSE06.", "The values leave out spin–orbit coupling.", "The remaining notes are on the crystal's structure and ground state.", "With spin–orbit coupling a gap in r²SCAN is usually too narrow, so it needn't be nearer the real one than the gap without."], "caution": "Some of these results are doubtful; see the notes after them.", "values": {"electronic_permittivity": 5.57, "refractive_index": 2.36, "principal_refractive_indices": [2.295, 2.295, 2.482], "birefringence": 0.187, "reflectance_below_the_gap": 0.164, "electronic_polarisability_Å3_per_formula_unit": 22.8, "electronic_permittivity_tensor": [[5.27, 0, 0], [0, 5.27, 0], [0, 0, 6.16]], "born_charges_e": [{"site": "Ba", "mean": 2.6, "tensor": [[2.69, 0, 0], [0, 2.69, 0], [0, 0, 2.42]]}, {"site": "Sn", "mean": 4.46, "tensor": [[4.64, 0, 0], [0, 4.64, 0], [0, 0, 4.11]]}, {"site": "O", "mean": -2.75, "tensor": [[-2.08, 0, 0], [0, -4.25, 0], [0, 0, -1.91]]}, {"site": "Se", "mean": -2.09, "tensor": [[-1.84, 0, 0], [0, -1.84, 0], [0, 0, -2.57]]}]}, "structure": {"cell": {"a": 4.44, "c": 16.037}, "sites": [["Ba", "4e", 0, 0, 0.3802], ["Sn", "2a", 0, 0, 0], ["O", "4c", 0, 0.5, 0], ["Se", "4e", 0, 0, 0.164]], "relaxed_in": "r²SCAN", "starting_structure": "a calculated one from the Alexandria database"}, "ground_state": {"method": "r²SCAN", "program": "dft", "energy_above_hull_meV_per_atom": 88, "magnetic_order": "none"}, "notes_on_the_results": {"notes": ["Those differ slightly, which adds to the error of any difference between the runs, and can by itself fail a check.", "The field's first k-mesh was too coarse, so HSE06's response is from a finer one.", "Where the gap without exact exchange is narrow or closed, as it is here, HSE06's electronic permittivity can be far off.", "The remaining notes are on the crystal's structure and ground state.", "In r²SCAN, a gap as narrow as this crystal's is often half the real one, or less."]}, "run_times": {"this_property": ["HSE06 single point (7 atoms, 75 k-points): 17 s on 16 vCPUs (Intel Xeon).", "HSE06 DFPT permittivity and Born charges with their ground state (7 atoms, 75 k-points): 4.1 min on 16 vCPUs (Intel Xeon).", "HSE06 DFPT permittivity and Born charges with their ground state (7 atoms, 243 k-points, further k-points of its own for the field's response): 1.8 min on 32 vCPUs (Intel Xeon).", "Together these used 2.1 vCPU-hours."]}}